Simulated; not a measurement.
{"formula": "V3TeCl7", "space_group": "P3m1", "property": "orbital make-up of the electronic states", "method": {"name": "r²SCAN+U+rVV10 (U = 1 eV on V), with Löwdin's projections of the states", "program": "our DFT code", "known_error": "In our tests on eleven compounds of Cr to Ni, VASP's U, which acts on other orbitals than our DFT code's, gave the d states 1 to 9 points more of the valence edge, in one made the lowest empty state another band's, and moved the d states' centre up by up to 0.4 eV and the anion's p down by up to 0.6 in the five where those were compared, while another choice of orbitals often changes a share by 10 to 60% of itself."}, "notes": ["Our DFT code projects the states on free atoms' orbitals, made orthogonal by Löwdin's method, and our own script averages over energy, so counts and shares are approximate.", "A shell's centre is the mean energy of the middle 80% of its filled states, over all its element's atoms, and its marks are the means around their 10% and 90% points. Its count includes its share of the bonds, so a formally empty shell has one too.", "Energies are from the valence-band top, and states are counted down to −17 eV. A shell may have gaps between its marks, so its centre is a mean and needn't be a level. Weight in a distant band can pull a mark far out, and the centre too.", "The U lowers the filled states of the shell that it acts on and raises the empty ones, so these figures depend on its size.", "The shares of the highest filled and the lowest empty state are means over any states that are degenerate with them. Those within 0.3 eV can differ, since a flatter band nearby can outweigh that state.", "The rest of the states lies in shells that aren't named, such as most elements' outer s, or in no orbital, as between the atoms. Most metals' empty p shells aren't projected on, so their neighbours' counts and shares take in part of that weight.", "These states are calculated without spin–orbit coupling, which would split Te 5p.", "The remaining notes are on the crystal's structure and ground state.", "In our tests on five chlorides and bromides, the gap in r²SCAN with a U was up to 1.5 eV too narrow.", "r²SCAN+U+rVV10 can choose the wrong magnetic order, or give one to a crystal that really has none."], "caution": "The crystal's structure or ground state is in some doubt; see the notes after the results.", "values": {"filled_shells": {"V 3d": {"electrons_per_atom": 3.5, "centre_eV": -1.98, "lower_mark_eV": -5.0, "upper_mark_eV": -0.2}, "Te 5s": {"electrons_per_atom": 1.9, "centre_eV": -10.0, "lower_mark_eV": -10.2, "upper_mark_eV": -7.4}, "Te 5p": {"electrons_per_atom": 4.3, "centre_eV": -1.24, "lower_mark_eV": -4.0, "upper_mark_eV": -0.2}, "Cl 3p": {"electrons_per_atom": 5.4, "centre_eV": -3.31, "lower_mark_eV": -4.7, "upper_mark_eV": -1.5}}, "shares_within_0.3_eV_of_the_valence_band_top_percent": {"V 3d": 54, "Te 5p": 25, "Cl 3p": 18, "the rest": 3}, "shares_within_0.3_eV_of_the_conduction_band_bottom_percent": {"V 3d": 84, "Cl 3p": 10, "Te 5p": 4, "the rest": 1}, "shares_of_the_highest_filled_state_percent": {"V 3d": 53, "Te 5p": 25, "Cl 3p": 19, "the rest": 3}, "shares_of_the_lowest_empty_state_percent": {"V 3d": 85, "Cl 3p": 10, "Te 5p": 3, "the rest": 1}}, "structure": {"cell": {"a": 7.121, "c": 6.113}, "sites": [["V", "3d", 0.1646, 0.8354, 0], ["Te", "1a", 0, 0, 0.2897], ["Cl", "1b", "1/3", "2/3", 0.7637], ["Cl", "3d", 0.4933, 0.5067, 0.2074], ["Cl", "3d", 0.8408, 0.1592, 0.7838]], "relaxed_in": "r²SCAN+U+rVV10 (U = 1 eV on V)", "starting_structure": "a calculated one, made by putting other elements into a structure from the Materials Project or the Crystallography Open Database and relaxing it with the learned potential PET-OMat"}, "ground_state": {"method": "r²SCAN+U+rVV10", "program": "our DFT code", "energy_above_hull_meV_per_atom": 143, "magnetic_order": "antiferromagnetic"}, "notes_on_the_results": {"notes": ["The remaining notes are on the crystal's structure and ground state.", "Another structure of this formula, one built by analogy with a form of Nb₃TeCl₇, in space group P-3m1, lies 6 meV per atom below the crystal.", "In its magnetic order, a distortion shifts atoms by up to 0.01 Å, which is averaged out in the structure that is given.", "The electrons with a U may settle in several states, and this is the lowest that a search found in this cell."]}, "run_times": {"this_property": ["Our DFT code, r²SCAN+U+rVV10 single point with density of states (22 atoms, 4×4×4 k-mesh, 9×9×9 k-mesh for the density of states, spin-polarised): 3.6 min on 16 vCPUs (AMD EPYC)."]}}